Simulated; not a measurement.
{"material": "amorphous Ta₀.₈Zr₀.₂O₂.₄ on GaN", "family": "amorphous insulators on GaN and silicon carbide", "design": {"channel": "GaN", "host": "Ta", "guest": "Zr", "share": 0.2, "nitrogen": 0}, "what": "one cell of amorphous Ta₀.₈Zr₀.₂O₂.₄", "formula": "Ta24Zr6O72", "method": "Quenched from the melt with the learned potential PET-MAD, which also gave the vibrations, and relaxed with its cell in r²SCAN (our DFT code). The gap with vibrations is from one snapshot, so its difference from the gap at rest is noisy. A gap is at Γ. It passes over one filled level for every 20 anions, and up to as many empty ones that are spread over fewer than ten atoms. The optical permittivity is from r²SCAN in VASP.", "check_against_measurements": {"summary": "Barriers for holes were compared with 18 photoemission values from three groups, mostly of simple oxides on GaN. A change of insulator within one group's values was 0.63 eV off, against 1.03 eV for predicting no change, but among the metal oxides alone it was hardly better than predicting no change. Barriers for electrons failed the same check (1.6 eV off, no better than no change), and oxynitrides, the interface's own dipole and the other properties are unchecked.", "properties": {"barrier for holes": {"bar": "missed, with an error in a change of 0.63 eV, where 0.5 was allowed and predicting no change gives 1.03", "least_change_taken_as_resolved": "0.65 eV"}}, "failed": {"barrier for electrons": "an error in a change of 1.63 eV, against a bar of 0.50 and 1.60 for predicting no change"}}, "known_limit": "Against 12 measured cases on GaN and SiC, ten of this method's conduction edges were within about 0.8 eV, as often high as low. MgO's was about 3 eV too low, and that of an oxide of Al and Ti 1.5 eV too high. So a change in the barrier for electrons between insulators was no better than predicting none.", "caveats": ["By our own rule, a cell is partly crystallised if its cations' strongest Bragg peak is over half a perfect crystal's. Glassy ones have 0.15 to 0.4 of it, and some lie between.", "The hybrid's gaps of these glasses can miss those of real films by about 2 eV either way. Silica's is 9.9 eV against a measured 8.9 (Afanas'ev and Stesmans, 2000), and MgO's barriers on GaN are 2.3 eV for holes and 0.1 for electrons, against a measured 1.2 and 2.8 (Supardan and colleagues, 2019)."], "quench_ps": 13.8, "partly_crystallised": false, "density_g_cm3": 6.922, "optical_permittivity_zz": 4.192, "gap_ev": {"r2scan": 3.984, "hse06": 5.076, "dielectric_dependent_pbe0": 5.737, "dielectric_dependent_pbe0_with_vibrations": 5.614}, "cations": {"Ta": {"anions_around": 5.875, "median_bond_angstrom": 1.981}, "Zr": {"anions_around": 6.0, "median_bond_angstrom": 2.11}}, "largest_force_left_ev_angstrom": 0.035, "structure_from_learned_potential": {"lattice_angstrom": [[11.316, 0.0, 0.0], [0.0, 11.316, 0.0], [0.0, 0.0, 11.316]], "sites_fractional": [["O", 0.2914, 0.726, 0.7104], ["Ta", 0.0612, 0.7556, 0.4147], ["Ta", 0.2807, 0.3279, 0.8371], ["O", 0.4528, 0.1242, 0.0271], ["Ta", 0.8881, 0.9797, 0.4039], ["O", 0.9776, 0.4211, 0.5809], ["O", 0.3325, 0.1647, 0.8427], ["Ta", 0.9099, 0.2511, 0.5037], ["O", 0.7997, 0.9633, 0.2368], ["O", 0.985, 0.8698, 0.2943], ["Ta", 0.233, 0.5324, 0.267], ["O", 0.142, 0.4769, 0.3857], ["O", 0.9421, 0.3547, 0.3715], ["O", 0.5103, 0.2359, 0.5486], ["O", 0.3587, 0.5727, 0.3706], ["Ta", 0.4623, 0.7047, 0.2886], ["O", 0.3064, 0.2988, 0.4608], ["O", 0.6133, 0.555, 0.8428], ["Ta", 0.767, 0.8095, 0.8373], ["O", 0.3085, 0.0627, 0.5539], ["O", 0.7481, 0.3838, 0.2579], ["Ta", 0.3671, 0.2442, 0.1423], ["O", 0.508, 0.5247, 0.5588], ["O", 0.3622, 0.1584, 0.2842], ["O", 0.2133, 0.2701, 0.6912], ["O", 0.6189, 0.0672, 0.1665], ["O", 0.9986, 0.8913, 0.5007], ["O", 0.1627, 0.0336, 0.9016], ["O", 0.5091, 0.7058, 0.6747], ["O", 0.0225, 0.769, 0.0707], ["Ta", 0.8506, 0.5894, 0.0647], ["O", 0.3633, 0.352, 0.9909], ["Zr", 0.6401, 0.1805, 0.0235], ["O", 0.7596, 0.7012, 0.6956], ["O", 0.1681, 0.5435, 0.0939], ["O", 0.5453, 0.8416, 0.2348], ["O", 0.2419, 0.1389, 0.0798], ["Zr", 0.1662, 0.3705, 0.534], ["O", 0.0328, 0.2698, 0.1198], ["Ta", 0.8968, 0.8756, 0.1285], ["O", 0.8329, 0.9382, 0.7513], ["O", 0.622, 0.3897, 0.6871], ["O", 0.7133, 0.5124, 0.0816], ["O", 0.5269, 0.0511, 0.3994], ["O", 0.4446, 0.766, 0.4388], ["Zr", 0.3636, 0.6515, 0.5548], ["Ta", 0.902, 0.0894, 0.739], ["O", 0.811, 0.8954, 0.9876], ["O", 0.5345, 0.2923, 0.1537], ["Ta", 0.3335, 0.0132, 0.9672], ["Ta", 0.8928, 0.5569, 0.6186], ["O", 0.7358, 0.9278, 0.4335], ["Ta", 0.0733, 0.1256, 0.0102], ["O", 0.9464, 0.4622, 0.1545], ["O", 0.2385, 0.8957, 0.0748], ["Ta", 0.1855, 0.7429, 0.0821], ["O", 0.7362, 0.5335, 0.5445], ["O", 0.204, 0.7349, 0.4893], ["Zr", 0.2295, 0.0789, 0.7143], ["O", 0.5904, 0.6027, 0.2864], ["O", 0.0726, 0.2212, 0.5155], ["O", 0.1298, 0.6852, 0.2632], ["O", 0.0193, 0.6404, 0.7156], ["O", 0.3331, 0.687, 0.1775], ["Zr", 0.4314, 0.7897, 0.8291], ["Ta", 0.627, 0.9723, 0.2948], ["O", 0.7222, 0.162, 0.8613], ["O", 0.9561, 0.4942, 0.9432], ["Ta", 0.6008, 0.4458, 0.2128], ["O", 0.6098, 0.8311, 0.8415], ["Ta", 0.598, 0.3718, 0.5129], ["Ta", 0.6291, 0.5841, 0.6788], ["O", 0.8236, 0.6772, 0.9251], ["Ta", 0.073, 0.4224, 0.0257], ["Ta", 0.1719, 0.6187, 0.7699], ["Ta", 0.4843, 0.4854, 0.9347], ["O", 0.8242, 0.4841, 0.7533], ["O", 0.8753, 0.083, 0.551], ["O", 0.9526, 0.136, 0.8937], ["O", 0.9552, 0.6493, 0.4794], ["Ta", 0.8891, 0.299, 0.2238], ["O", 0.8284, 0.7176, 0.1675], ["O", 0.4104, 0.6339, 0.913], ["Zr", 0.7348, 0.3363, 0.8052], ["O", 0.2845, 0.3787, 0.2083], ["O", 0.4034, 0.4275, 0.7884], ["O", 0.177, 0.4772, 0.8631], ["O", 0.8623, 0.2493, 0.6884], ["Ta", 0.3963, 0.157, 0.452], ["O", 0.535, 0.3917, 0.36], ["O", 0.4376, 0.8868, 0.9816], ["O", 0.2299, 0.5244, 0.63], ["O", 0.7406, 0.2978, 0.4868], ["O", 0.0558, 0.0538, 0.6988], ["O", 0.3367, 0.9486, 0.7967], ["O", 0.8965, 0.1475, 0.3421], ["O", 0.0011, 0.0135, 0.1044], ["O", 0.6091, 0.3463, 0.9391], ["O", 0.1875, 0.7097, 0.9167], ["O", 0.7922, 0.223, 0.105], ["O", 0.1333, 0.286, 0.9336], ["O", 0.4882, 0.5121, 0.0996]]}, "structure_after_r2scan": {"lattice_angstrom": [[11.465, -0.0, 0.118], [-0.0, 11.115, 0.03], [0.118, 0.03, 11.376]], "sites_fractional": [["O", 0.2933, 0.7273, 0.7108], ["Ta", 0.0619, 0.7548, 0.4164], ["Ta", 0.2841, 0.3308, 0.8362], ["O", 0.4504, 0.123, 0.0288], ["Ta", 0.8879, 0.9788, 0.3994], ["O", 0.9743, 0.4213, 0.5803], ["O", 0.3365, 0.1653, 0.843], ["Ta", 0.911, 0.2555, 0.5017], ["O", 0.7997, 0.9694, 0.2339], ["O", 0.9743, 0.8613, 0.2933], ["Ta", 0.2325, 0.5326, 0.2695], ["O", 0.1407, 0.4774, 0.3894], ["O", 0.9396, 0.3591, 0.3683], ["O", 0.5102, 0.2368, 0.5545], ["O", 0.3577, 0.5694, 0.3696], ["Ta", 0.4593, 0.7018, 0.2849], ["O", 0.3082, 0.3014, 0.4644], ["O", 0.6057, 0.5658, 0.8395], ["Ta", 0.7642, 0.8112, 0.8403], ["O", 0.3165, 0.0613, 0.553], ["O", 0.746, 0.3834, 0.2635], ["Ta", 0.3634, 0.2407, 0.1424], ["O", 0.5104, 0.5276, 0.5553], ["O", 0.3641, 0.1566, 0.2857], ["O", 0.2141, 0.2688, 0.6944], ["O", 0.6158, 0.0655, 0.1678], ["O", 0.0067, 0.898, 0.4934], ["O", 0.1663, 0.033, 0.8984], ["O", 0.5088, 0.7135, 0.6684], ["O", 0.0184, 0.7621, 0.0734], ["Ta", 0.8484, 0.5891, 0.0644], ["O", 0.3617, 0.3558, 0.9916], ["Zr", 0.6383, 0.1819, 0.0269], ["O", 0.7607, 0.7012, 0.6978], ["O", 0.1686, 0.5421, 0.0962], ["O", 0.5491, 0.8381, 0.2354], ["O", 0.239, 0.1392, 0.08], ["Zr", 0.1671, 0.3712, 0.537], ["O", 0.0272, 0.2681, 0.1149], ["Ta", 0.8949, 0.8753, 0.1272], ["O", 0.8421, 0.933, 0.7498], ["O", 0.6224, 0.394, 0.6873], ["O", 0.7154, 0.5051, 0.0835], ["O", 0.533, 0.0544, 0.4], ["O", 0.4381, 0.7688, 0.4329], ["Zr", 0.3639, 0.6549, 0.5535], ["Ta", 0.9163, 0.0815, 0.7283], ["O", 0.8112, 0.896, 0.9873], ["O", 0.5299, 0.2941, 0.1522], ["Ta", 0.3328, 0.013, 0.9676], ["Ta", 0.8913, 0.5593, 0.6263], ["O", 0.7383, 0.9241, 0.432], ["Ta", 0.0717, 0.1254, 0.0031], ["O", 0.9445, 0.463, 0.1532], ["O", 0.2335, 0.8971, 0.0751], ["Ta", 0.1816, 0.7413, 0.0824], ["O", 0.7399, 0.5354, 0.5495], ["O", 0.2023, 0.7319, 0.4902], ["Zr", 0.2379, 0.0769, 0.7142], ["O", 0.587, 0.5985, 0.2911], ["O", 0.0715, 0.223, 0.5143], ["O", 0.1296, 0.6863, 0.264], ["O", 0.0193, 0.6423, 0.7179], ["O", 0.3297, 0.6881, 0.1776], ["Zr", 0.4343, 0.7887, 0.8292], ["Ta", 0.6297, 0.9699, 0.2956], ["O", 0.7153, 0.1586, 0.8685], ["O", 0.9623, 0.504, 0.9439], ["Ta", 0.6007, 0.4431, 0.214], ["O", 0.6094, 0.8371, 0.8414], ["Ta", 0.5994, 0.3724, 0.5141], ["Ta", 0.6261, 0.5894, 0.6768], ["O", 0.8137, 0.6744, 0.9252], ["Ta", 0.0728, 0.4246, 0.0252], ["Ta", 0.1706, 0.6228, 0.7696], ["Ta", 0.4832, 0.4859, 0.9374], ["O", 0.8274, 0.4774, 0.76], ["O", 0.8808, 0.0808, 0.5487], ["O", 0.9567, 0.1312, 0.8861], ["O", 0.9549, 0.6516, 0.4853], ["Ta", 0.8857, 0.2995, 0.223], ["O", 0.8183, 0.7186, 0.1646], ["O", 0.4027, 0.6334, 0.9153], ["Zr", 0.7327, 0.3289, 0.8008], ["O", 0.283, 0.3774, 0.2098], ["O", 0.407, 0.4282, 0.7874], ["O", 0.1804, 0.4802, 0.8641], ["O", 0.8643, 0.2432, 0.6893], ["Ta", 0.4017, 0.1604, 0.452], ["O", 0.5366, 0.3804, 0.3619], ["O", 0.4335, 0.8835, 0.9829], ["O", 0.2295, 0.5246, 0.6316], ["O", 0.7424, 0.297, 0.4924], ["O", 0.0684, 0.0439, 0.6922], ["O", 0.343, 0.9478, 0.7977], ["O", 0.8968, 0.149, 0.3405], ["O", 0.0024, 0.011, 0.101], ["O", 0.608, 0.3512, 0.9357], ["O", 0.1823, 0.7126, 0.917], ["O", 0.7888, 0.2259, 0.1058], ["O", 0.1344, 0.2869, 0.9333], ["O", 0.4935, 0.5187, 0.1005]]}, "run_times": ["r²SCAN and HSE06 on the channel's crystal in our DFT code (4 atoms): 11 s on 16 vCPUs (Intel Xeon).", "melt, quench and vibrations of the glass with PET-MAD, 6 runs (102 atoms): 1,715 to 2,335 s each on 4 vCPUs (AMD EPYC).", "r²SCAN relaxation of the glass in our DFT code, 6 runs (102 atoms): 155 to 706 s each on 16 vCPUs (AMD EPYC, Intel Xeon).", "levels of the glass in our DFT code, once with HSE06 and twice with dielectric-dependent PBE0, 6 runs (102 atoms): 249 to 494 s each on 16 vCPUs (AMD EPYC, Intel Xeon).", "melt and quench of the insulator on the channel with PET-MAD, 10 runs (279 atoms): 646 to 1,707 s each on 16 vCPUs (AMD EPYC, Intel Xeon).", "r²SCAN relaxation of the stack in our DFT code, 10 runs (369 atoms): 388 to 2,560 s each on 16 vCPUs (AMD EPYC, Intel Xeon)."]}